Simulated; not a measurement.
{"formula": "SrAgSb", "space_group": "P6_3/mmc", "property": "orbital make-up of the electronic states", "method": {"name": "r²SCAN+rVV10, with Löwdin's projections of the states", "program": "our DFT code", "known_error": "In our tests on 61 crystals, our DFT code and VASP agreed within 0.05 eV on a centre and 1 point on a share nine times in ten, but another choice of orbitals often changes a share by 10 to 60% of itself, and typically moves a centre by 0.1 eV, or by 0.3 for an early metal's d and 0.7 for a metal's p."}, "notes": ["Our DFT code projects the states on free atoms' orbitals, made orthogonal by Löwdin's method, and our own script averages over energy, so counts and shares are approximate.", "A shell's centre is the mean energy of the middle 80% of its filled states, over all its element's atoms, and its marks are the means around their 10% and 90% points. Its count includes its share of the bonds, so a formally empty shell has one too.", "Energies are from the valence-band top, and states are counted down to −12 eV, or −17 for Sb 5s and Sb 5p. A shell may have gaps between its marks, so its centre is a mean and needn't be a level. Weight in a distant band can pull a mark far out, and the centre too.", "The shares of the highest filled and the lowest empty state are means over any states that are degenerate with them. Those within 0.3 eV can differ, since a flatter band nearby can outweigh that state.", "The rest of the states lies in shells that aren't named, such as most elements' outer s, or in no orbital, as between the atoms. Most metals' empty p shells aren't projected on, so their neighbours' counts and shares take in part of that weight.", "The empty d shell of Sr is projected on for the shares, and not for the counts.", "The d shell of Sr is wide enough to take in part of the neighbours' states, so its weight in the filled states can be too high.", "These states are calculated without spin–orbit coupling, which would split Sb 5p, and could mix or swap the make-up of the band edges.", "The remaining notes are on the crystal's structure and ground state.", "With spin–orbit coupling a gap in r²SCAN+rVV10 is usually too narrow, so it needn't be nearer the real one than the gap without."], "caution": "The crystal's structure or ground state is in some doubt; see the notes after the results.", "values": {"filled_shells": {"Ag 4d": {"electrons_per_atom": 9.9, "centre_eV": -5.51, "lower_mark_eV": -6.0, "upper_mark_eV": -4.6}, "Sb 5s": {"electrons_per_atom": 1.7, "centre_eV": -9.89, "lower_mark_eV": -10.3, "upper_mark_eV": -6.5}, "Sb 5p": {"electrons_per_atom": 4.6, "centre_eV": -2.7, "lower_mark_eV": -5.6, "upper_mark_eV": -1.4}}, "shares_within_0.3_eV_of_the_valence_band_top_percent": {"Sb 5p": 74, "Ag 4d": 12, "Sr 4d": 8, "the rest": 6}, "shares_within_0.3_eV_of_the_conduction_band_bottom_percent": {"Sr 4d": 64, "Sb 5p": 9, "Ag 4d": 5, "Sb 5s": 2, "the rest": 21}, "shares_of_the_highest_filled_state_percent": {"Sb 5p": 81, "Ag 4d": 13, "the rest": 6}, "shares_of_the_lowest_empty_state_percent": {"Sr 4d": 62, "Sb 5p": 6, "Ag 4d": 6, "Sb 5s": 3, "the rest": 23}}, "structure": {"cell": {"a": 4.762, "c": 8.562}, "sites": [["Sr", "2a", 0, 0, 0], ["Ag", "2c", "1/3", "2/3", 0.25], ["Sb", "2d", "1/3", "2/3", 0.75]], "relaxed_in": "r²SCAN+rVV10", "starting_structure": "a calculated one from the Open Quantum Materials Database"}, "ground_state": {"method": "r²SCAN+rVV10", "program": "our DFT code", "energy_above_hull_meV_per_atom": 0, "magnetic_order": "none"}, "notes_on_the_results": {"notes": ["The remaining notes are on the crystal's structure and ground state.", "The crystal's relaxation began in space group P6_3mc with 6 atoms in the primitive cell, and ended within 0.03 Å of the higher symmetry of space group P6_3/mmc.", "Learned potentials relaxed some other structures of this formula and put them higher, and DFT didn't calculate them, so one may still be lower.", "In r²SCAN+rVV10, a gap as narrow as this crystal's is often half the real one, or less."]}, "run_times": {"this_property": ["Our DFT code, r²SCAN+rVV10 single point with density of states, 2 runs (6 atoms, 196 k-points, 1,372-point k-mesh for the density of states): 9 to 10 s each on 16 vCPUs (AMD EPYC).", "Of these, the runs added for the analysis of the shells (methods run: r²SCAN+rVV10) used 2.7 vCPU-minutes.", "Of these, the runs added for the analysis of the band edges (methods run: r²SCAN+rVV10) used 2.4 vCPU-minutes.", "A calculation may also rest on runs that weren't added for it."]}}